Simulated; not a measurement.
{"formula": "Rb7TeCl5", "space_group": "Cmcm", "property": "relaxed structure and formation energy", "method": {"name": "r²SCAN+rVV10", "program": "dft"}, "notes": ["A learned potential took the relaxation's first steps, and DFT finished it. No distortion of lower symmetry was looked for, except any that an order of spins or orbitals brings, so the crystal may be unstable against one.", "The values with spin–orbit coupling rest on a further run, with no atom moved. All the others leave it out.", "The hull is built from a list of measured and predicted phases of these elements, in the same method. Most of those were relaxed by a learned potential and then loosely by DFT, which in a few left the potential's cell as it was.", "A label such as Rb1 counts that element's sites, in the structure's order.", "The formation energy is relative to bcc Rb, trigonal Te and Cl₂ molecules.", "Our list of phases has no other structure of this formula, so none was compared.", "The gap in r²SCAN+rVV10 is typically 20 to 30% too narrow, by our tests."], "structure": {"cell": {"a": 4.847, "b": 14.879, "c": 27.491}, "sites": [["Rb", "4c", 0, 0.4638, 0.25], ["Rb", "8f", 0, 0.0981, 0.6113], ["Rb", "8f", 0, 0.181, 0.1748], ["Rb", "8f", 0, 0.3663, 0.5348], ["Te", "4c", 0, 0.7948, 0.25], ["Cl", "4a", 0, 0, 0], ["Cl", "8f", 0, 0.2717, 0.0704], ["Cl", "8f", 0, 0.4593, 0.6412]], "relaxed_in": "r²SCAN+rVV10", "before_relaxation": {"source": "a calculated one from the Alexandria database", "space_group": "Cmcm", "cell": {"a": 4.903, "b": 15.618, "c": 27.915}, "sites": [["Rb", "4c", 0, 0.4539, 0.25], ["Rb", "8f", 0, 0.0962, 0.611], ["Rb", "8f", 0, 0.1832, 0.175], ["Rb", "8f", 0, 0.3665, 0.5353], ["Te", "4c", 0, 0.793, 0.25], ["Cl", "4a", 0, 0, 0], ["Cl", "8f", 0, 0.2727, 0.0706], ["Cl", "8f", 0, 0.4597, 0.6428]]}}, "values": {"formation_energy_eV_per_atom": -1.998, "energy_above_hull_meV_per_atom": 33, "cohesive_energy_eV_per_atom": 3.14, "band_gap_eV": 1.82, "gap_is_direct": false, "least_direct_gap_eV": 1.84, "density_g_per_cm3": 3.03, "volume_Å3_per_atom": 38.13, "magnetic_order": "none", "formation_energy_with_spin_orbit_eV_per_atom": -1.997, "band_gap_with_spin_orbit_eV": 1.77, "least_direct_gap_with_spin_orbit_eV": 1.77, "dimensions_of_bonding": 3, "is_polar": false, "nearest_neighbours_Å": {"Rb–Cl": 3.17, "Rb–Te": 3.49}, "neighbours": {"Rb1": "2 Cl at 3.20 Å and 2 Te at 3.49 Å [RbCl₂Te₂, with angles of 88, 105 and 138°]", "Rb2": "5 Cl (2 at 3.29, 2 at 3.30 and 1 at 3.39 Å) and 1 Te at 4.13 Å [RbCl₅Te octahedron, angles 85 to 95°]", "Rb3": "3 Cl (1 at 3.17 and 2 at 3.33 Å) and 2 Te at 3.61 Å [RbCl₃Te₂ square pyramid]", "Rb4": "6 Cl at 3.22 to 3.32 Å [RbCl₆ octahedron, angles 86 to 95°]", "Te": "8 Rb (2 at 3.49, 4 at 3.61 and 2 at 4.13 Å)", "Cl1": "6 Rb (4 at 3.28 and 2 at 3.39 Å)", "Cl2 and Cl3": "6 Rb at 3.17 to 3.33 Å"}, "lowest_mixture_of_other_formulas": [{"formula": "RbCl", "space_group": "Pm-3m", "share_of_atoms": 0.769, "formation_energy_eV_per_atom": -2.282, "structure_is_from": "the Materials Project"}, {"formula": "Rb2Te", "space_group": "Pnma", "share_of_atoms": 0.231, "formation_energy_eV_per_atom": -1.198, "structure_is_from": "the Materials Project"}], "energy_above_that_mixture_meV_per_atom": 33}, "notes_on_the_results": {"notes": ["The RbCl in the mixture lies 5 meV per atom below its usual form, which is in space group Fm-3m (COD 9009736).", "No moments survive from a start with parallel spins.", "The band gap is indirect, from the zone-boundary point k = (0, 1, 0) to Γ. The least direct gap lies at Γ. Here k is in the reciprocal axes of the conventional cell."], "on_the_method": {"known_error": "On compounds with a large volume per atom in our tests, it missed measured formation enthalpies by 0.06 eV per atom and volumes by 1.7% on average. Its competing phases and elements may have used any of our builds. Put on one zero, their energies agreed within 0.13 meV per atom in nine of ten, but about one magnetic run in fifty ended in another state."}}, "run_times": {"relaxation_and_ground_state": ["The learned potential PET-MAD, first guess at the structure, which DFT may not use (26 atoms): 16 s on 4 vCPUs (AMD EPYC).", "r²SCAN+rVV10 single point (26 atoms, 15 k-points, spin-polarised): 15 s on 16 vCPUs (Intel Xeon).", "r²SCAN+rVV10 single point (26 atoms, 12 k-points): 34 s on 4 vCPUs (Intel Xeon).", "r²SCAN+rVV10 relaxation, 2 runs (26 atoms): 11 s (15 k-points, 7 steps) and 22 s (40 k-points, 2 steps) on 16 vCPUs.", "r²SCAN+rVV10 single point with band energies, 2 runs (26 atoms, 15 k-points): 17 s (bands at 16 k-points) and 31 s (bands at 29 k-points) on 16 vCPUs (Intel Xeon).", "r²SCAN+rVV10+SOC single point with band energies (26 atoms, 12 k-points, bands at 10 k-points): 17 s on 16 vCPUs (AMD EPYC).", "Together these used 33 vCPU-minutes."]}}